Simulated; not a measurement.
{"formula": "Mg2MnVN4", "space_group": "Pmn2_1", "property": "electric field gradients and quadrupole couplings", "method": {"name": "r²SCAN", "program": "dft", "known_error": "In our tests on 74 crystals, none a known magnet or with a U, 83 quadrupole couplings lay typically 10% from the measured ones, but small ones can be far off, and in four salts with nearly degenerate d orbitals Fe's Mössbauer splittings were mostly 1.6 to 3 times too large."}, "notes": ["The gradients are for atoms at rest. Vzz is the tensor's principal value of largest size. A coupling is the size of eQVzz/h, for the isotope's tabulated quadrupole moment Q (Stone, IAEA, INDC(NDS)-0833, 2021). A site's number counts its element's sites in the structure's order.", "The gradients are those of the magnetic state, whose order, uneven filling of the orbitals or slight distortion can give a site a gradient or an asymmetry that the structure's symmetry forbids. Where it makes a site's atoms differ, the largest is given. An NQR line leaves out the hyperfine field of that order, which would split it.", "The remaining notes are on the crystal's structure and ground state.", "r²SCAN can give a metal moments that are too large, or that the real one lacks, and can choose the wrong order."], "caution": "Some of these results are doubtful; see the notes after them.", "structure": {"cell": {"a": 6.622, "b": 5.721, "c": 4.964}, "sites": [["Mg", "4b", 0.2498, 0.1718, 0], ["Mn", "2a", 0, 0.6681, 0.006], ["V", "2a", 0, 0.3384, 0.5152], ["N", "2a", 0, 0.3523, 0.8737], ["N", "2a", 0, 0.6398, 0.3911], ["N", "4b", 0.2353, 0.1875, 0.427]], "relaxed_in": "r²SCAN", "starting_structure": "a calculated one from the Alexandria database"}, "values": {"sites": {"Mg": {"Vzz_1e21_V_per_m2": 0.99, "asymmetry": 0.69, "isotope": "25Mg", "quadrupole_coupling_size_MHz": 4.74, "highest_NQR_line_MHz": 1.32}, "Mn": {"Vzz_1e21_V_per_m2": 4.86, "asymmetry": 0.65, "isotope": "55Mn", "quadrupole_coupling_size_MHz": 38.8, "highest_NQR_line_MHz": 10.9}, "V": {"Vzz_1e21_V_per_m2": 2.59, "asymmetry": 0.73, "Vzz_axis": "at 14° to its shortest bond (to N)", "isotope": "51V", "quadrupole_coupling_size_MHz": 3.26, "highest_NQR_line_MHz": 0.658}, "N1": {"Vzz_1e21_V_per_m2": 2.53, "asymmetry": 0.43, "isotope": "14N", "quadrupole_coupling_size_MHz": 1.25, "highest_NQR_line_MHz": 1.07}, "N2": {"Vzz_1e21_V_per_m2": 3.58, "asymmetry": 0.34, "isotope": "14N", "quadrupole_coupling_size_MHz": 1.77, "highest_NQR_line_MHz": 1.48}, "N3": {"Vzz_1e21_V_per_m2": 1.51, "asymmetry": 0.06, "isotope": "14N", "quadrupole_coupling_size_MHz": 0.747, "highest_NQR_line_MHz": 0.571}}}, "ground_state": {"method": "r²SCAN", "program": "dft", "energy_above_hull_meV_per_atom": 93, "magnetic_order": "antiferromagnetic", "kind_of_order_is_decided_in_this_method": false}, "notes_on_the_results": {"notes": ["By Löwdin's projections, V's d orbitals hold 3.50 electrons, and dxy + dx²−y² − (dxz + dyz)/2 − dz² is −0.01, with z along the axis of Vzz. These counts move charge from anions to cations, so they compare only between sites with like neighbours, and to about 0.03 electron. A positive imbalance makes Vzz more positive, but uneven p orbitals, which aren't counted, often outweigh it.", "At Mg, Mn, N1, N2 and N3, a coarser mesh of k-points may change the gradient by up to a quarter, or by 0.04 × 10²¹ V/m² where it is small.", "The remaining notes are on the crystal's structure and ground state.", "The magnetic order is undecided, since the lowest states are too close to rank with confidence.", "Without a U, r²SCAN may turn an insulating nitride with moments into a metal: in our tests HSE06 opened a gap of over 0.3 eV in 12 of 40 such metals."]}, "run_times": {"this_property": ["r²SCAN single point with electric field gradients, 2 runs (32 atoms, spin-polarised): 47 s (140 k-points) and 83 s (288 k-points) on 16 vCPUs (AMD EPYC).", "r²SCAN single point (32 atoms, 252 k-points, spin-polarised): 87 s on 16 vCPUs (AMD EPYC).", "Together these used 58 vCPU-minutes."]}}